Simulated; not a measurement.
{"material": "amorphous Al₀.₉Mg₀.₁O₁.₄₅ on InP", "family": "amorphous insulators on silicon, germanium and other cubic channels", "design": {"channel": "InP", "host": "Al", "guest": "Mg", "share": 0.1, "nitrogen": 0}, "what": "one periodic stack of amorphous Al₀.₉Mg₀.₁O₁.₄₅ and InP(001), with two interfaces", "formula": "Al64In48Mg7O115P40", "method": "A stack is periodic, with two abrupt interfaces on InP(001), and has no native oxide, interlayer, hydrogen or fixed charge. Both of the channel's faces end in In. The insulator has just enough extra anions to take the electrons of the faces' cut bonds. The insulator was melted and quenched between the faces by the learned potential PET-MAD, with every mass set to 25 u, under restraints that keep the channel whole, its back bonds free of anions, the anions apart and the film unpolarised. Then r²SCAN relaxed it for up to about eight steps at one k-point, with the channel's inner planes held, and lined up the two sides by the potentials at their atoms. The insulator's edges are medians over 6 cells of the glass alone, which PET-MAD quenched and r²SCAN relaxed. They are from PBE0 with 1/ε∞ of exact exchange, in one snapshot of PET-MAD's zero-point and 300 K vibrations. The channel's edges are HSE06's at r²SCAN's lattice, with the valence edge raised as spin–orbit coupling raises r²SCAN's. The code is our DFT code, but for the channel's lattice and spin–orbit shift and the glass's ε∞, which are VASP's.", "check_against_measurements": {"summary": "This method failed its check, against internal photoemission from one group on 12 channels and photoemission from seven groups on silicon. Between channels, a change in the insulator's conduction edge over the channel's valence edge was 0.68 eV off (root mean square), where 0.5 was allowed and predicting no change gives 0.70. A change of insulator was 0.69 eV off for electrons, against 0.64, and 0.87 for holes, against 0.92. Without silica, both were about twice as far off as predicting no change. Against internal photoemission, the conduction edges of insulators other than silica lay 0.5 eV too low on silicon, on average, and 0.5 eV too high on germanium. Barriers for holes were 0.7 eV too high on average, and Al₂O₃'s and HfO₂'s on silicon 0.9 to 2.3 eV too high. Nine of the alloy channels weren't compared, SiGe among them. The channel's gap, which the barrier for electrons subtracts, is unchecked, as are the density, the permittivity and the bonds.", "properties": {}}, "caveats": ["The potential feels no long-range field, and it sets where the ions near the interface end up, and so the interface's dipole. Melting eight pairs again in r²SCAN moved their mean barriers by up to 0.7 eV, and the standard errors leave that out.", "A stack has a gap if r²SCAN gives it over 0.3 eV at its one k-point. The others are averaged in, and the mean is unsound if they are the majority.", "By our own rule, a cell is partly crystallised if its cations' strongest Bragg peak is over half a perfect crystal's. Glassy ones have 0.15 to 0.4 of it, and some lie between.", "The hybrid's gaps of these glasses can miss those of real films by about 2 eV either way. Silica's is 9.9 eV against a measured 8.9 (Afanas'ev and Stesmans, 2000)."], "against_photoemission": "This very pair wasn't compared. In the check's Al₂O₃ on InP, the insulator's conduction edge over the channel's valence edge is within 0.1 eV of one group's measured value, and the barrier for holes is 1.08 eV above what follows from that group's gap of the insulator. This design may miss by another amount.", "this_stack": {"electron_barrier_ev": 2.982, "hole_barrier_ev": 2.772, "r2scan_gap_at_one_k_point_ev": 1.857}, "mean_of_all_stacks": {"electron_barrier_ev": 2.749, "hole_barrier_ev": 3.005, "percent_with_a_gap": 90.0}, "partly_crystallised": false, "strongest_bragg_peak_of_the_cations": 0.125, "mean_atom_of_the_channel_faces": {"bonds_to_insulator_anions": 2.562, "bonds_to_insulator_cations": 0.688, "bonds_along_the_face": 0.0, "share_with_under_four_bonds": 0.0}, "largest_force_left_ev_angstrom": 0.108, "quench_ps": 13.8, "structure_from_learned_potential": {"lattice_angstrom": [[11.81, 0.0, 0.0], [0.0, 11.81, 0.0], [0.0, 0.0, 32.62]], "sites_fractional": [["In", 0.0191, 0.9906, 0.439], ["In", 0.2599, 0.2794, 0.453], ["In", 0.9801, 0.5033, 0.4433], ["In", 0.271, 0.7334, 0.4668], ["In", 0.5116, 0.0041, 0.4486], ["In", 0.7558, 0.2539, 0.4384], ["In", 0.5055, 0.4965, 0.4533], ["In", 0.7908, 0.7709, 0.4584], ["P", 0.124, 0.3806, 0.4062], ["P", 0.3722, 0.1322, 0.4108], ["P", 0.1543, 0.859, 0.4058], ["P", 0.3811, 0.6266, 0.4105], ["P", 0.6187, 0.3791, 0.4029], ["P", 0.888, 0.1216, 0.4027], ["P", 0.6407, 0.8717, 0.4106], ["P", 0.8651, 0.6369, 0.4034], ["In", 0.0072, 0.254, 0.3598], ["In", 0.254, 0.0025, 0.3621], ["In", 0.0083, 0.7556, 0.362], ["In", 0.2548, 0.5077, 0.363], ["In", 0.496, 0.2487, 0.3612], ["In", 0.7512, 0.998, 0.3612], ["In", 0.5046, 0.7514, 0.3643], ["In", 0.7471, 0.5024, 0.3602], ["P", 0.125, 0.125, 0.3168], ["P", 0.375, 0.375, 0.3168], ["P", 0.125, 0.625, 0.3168], ["P", 0.375, 0.875, 0.3168], ["P", 0.625, 0.125, 0.3168], ["P", 0.875, 0.375, 0.3168], ["P", 0.625, 0.625, 0.3168], ["P", 0.875, 0.875, 0.3168], ["In", 0.0, 0.0, 0.2715], ["In", 0.25, 0.25, 0.2715], ["In", 0.0, 0.5, 0.2715], ["In", 0.25, 0.75, 0.2715], ["In", 0.5, 0.0, 0.2715], ["In", 0.75, 0.25, 0.2715], ["In", 0.5, 0.5, 0.2715], ["In", 0.75, 0.75, 0.2715], ["P", 0.125, 0.375, 0.2263], ["P", 0.375, 0.125, 0.2263], ["P", 0.125, 0.875, 0.2263], ["P", 0.375, 0.625, 0.2263], ["P", 0.625, 0.375, 0.2263], ["P", 0.875, 0.125, 0.2263], ["P", 0.625, 0.875, 0.2263], ["P", 0.875, 0.625, 0.2263], ["In", 0.0, 0.25, 0.181], ["In", 0.25, 0.0, 0.181], ["In", 0.0, 0.75, 0.181], ["In", 0.25, 0.5, 0.181], ["In", 0.5, 0.25, 0.181], ["In", 0.75, 0.0, 0.181], ["In", 0.5, 0.75, 0.181], ["In", 0.75, 0.5, 0.181], ["P", 0.125, 0.125, 0.1358], ["P", 0.375, 0.375, 0.1358], ["P", 0.125, 0.625, 0.1358], ["P", 0.375, 0.875, 0.1358], ["P", 0.625, 0.125, 0.1358], ["P", 0.875, 0.375, 0.1358], ["P", 0.625, 0.625, 0.1358], ["P", 0.875, 0.875, 0.1358], ["In", 0.9977, 0.0011, 0.0896], ["In", 0.2524, 0.2504, 0.09], ["In", 0.9966, 0.5014, 0.0908], ["In", 0.2512, 0.7519, 0.0921], ["In", 0.4981, 0.0033, 0.091], ["In", 0.7501, 0.2497, 0.0886], ["In", 0.5046, 0.4914, 0.0899], ["In", 0.7558, 0.747, 0.0913], ["P", 0.1193, 0.3735, 0.0469], ["P", 0.3802, 0.1291, 0.0445], ["P", 0.1389, 0.8856, 0.0473], ["P", 0.3675, 0.6174, 0.0473], ["P", 0.6315, 0.3774, 0.0398], ["P", 0.862, 0.1115, 0.0423], ["P", 0.6347, 0.8814, 0.0494], ["P", 0.8809, 0.6298, 0.0432], ["In", 0.9927, 0.2413, 0.0042], ["In", 0.2445, 0.0187, 0.9973], ["In", 0.019, 0.7578, 0.0038], ["In", 0.2165, 0.5166, 0.0023], ["In", 0.5319, 0.2197, 0.9978], ["In", 0.7523, 0.9744, 0.9904], ["In", 0.5205, 0.7317, 0.0172], ["In", 0.7684, 0.5007, 0.9947], ["Al", 0.0001, 0.1235, 0.7824], ["O", 0.6405, 0.7173, 0.6934], ["O", 0.5283, 0.0842, 0.6833], ["O", 0.6682, 0.2961, 0.6205], ["O", 0.3356, 0.9519, 0.7759], ["O", 0.8592, 0.6749, 0.5871], ["O", 0.4714, 0.2725, 0.9409], ["O", 0.1664, 0.2191, 0.5045], ["Al", 0.9926, 0.7378, 0.8613], ["Al", 0.084, 0.1649, 0.9257], ["Al", 0.4642, 0.8902, 0.5255], ["O", 0.9487, 0.8499, 0.4715], ["O", 0.2946, 0.3143, 0.8098], ["O", 0.4037, 0.4206, 0.7262], ["O", 0.9515, 0.1129, 0.8352], ["Al", 0.2532, 0.9701, 0.9094], ["O", 0.1648, 0.4001, 0.7443], ["O", 0.689, 0.224, 0.8369], ["O", 0.3399, 0.1305, 0.5426], ["O", 0.3918, 0.847, 0.7006], ["O", 0.5936, 0.6955, 0.8901], ["O", 0.636, 0.4331, 0.8764], ["Al", 0.994, 0.6265, 0.6046], ["Al", 0.8397, 0.2519, 0.7187], ["O", 0.7045, 0.513, 0.6489], ["O", 0.4872, 0.1636, 0.5968], ["O", 0.7491, 0.4168, 0.7935], ["O", 0.7391, 0.7525, 0.5194], ["Al", 0.2241, 0.6447, 0.6422], ["O", 0.6503, 0.1356, 0.4645], ["O", 0.125, 0.5056, 0.8739], ["Al", 0.1055, 0.3066, 0.5437], ["O", 0.0548, 0.8103, 0.7258], ["O", 0.1198, 0.1757, 0.7587], ["O", 0.4079, 0.9237, 0.5753], ["Al", 0.8322, 0.7995, 0.5598], ["O", 0.7024, 0.2459, 0.6975], ["O", 0.8574, 0.4071, 0.7105], ["O", 0.5917, 0.0616, 0.9762], ["Al", 0.5143, 0.7713, 0.7174], ["Al", 0.691, 0.2975, 0.5688], ["O", 0.3468, 0.0504, 0.9414], ["Al", 0.1818, 0.1242, 0.7132], ["Mg", 0.8423, 0.6918, 0.7985], ["O", 0.8503, 0.3698, 0.4689], ["Al", 0.6228, 0.0842, 0.8471], ["O", 0.5331, 0.4984, 0.938], ["Al", 0.1653, 0.3114, 0.7855], ["O", 0.9534, 0.8822, 0.8803], ["Al", 0.1806, 0.4614, 0.6988], ["Al", 0.6049, 0.6408, 0.6437], ["Al", 0.408, 0.5562, 0.7024], ["Al", 0.5829, 0.3541, 0.921], ["O", 0.3173, 0.5649, 0.8202], ["O", 0.0064, 0.923, 0.6511], ["Al", 0.8951, 0.5618, 0.9002], ["O", 0.9137, 0.5044, 0.6208], ["Al", 0.2731, 0.8692, 0.7352], ["Al", 0.4441, 0.7899, 0.5975], ["O", 0.6798, 0.0655, 0.6295], ["O", 0.6461, 0.6152, 0.5867], ["O", 0.7031, 0.0444, 0.7442], ["O", 0.9882, 0.7623, 0.8078], ["O", 0.9217, 0.0901, 0.6085], ["O", 0.5161, 0.4132, 0.8064], ["O", 0.7839, 0.8345, 0.7655], ["Al", 0.3158, 0.4631, 0.5258], ["O", 0.243, 0.7582, 0.7715], ["Al", 0.6429, 0.3792, 0.6697], ["O", 0.062, 0.5026, 0.675], ["Mg", 0.6854, 0.901, 0.6422], ["O", 0.5529, 0.006, 0.5162], ["O", 0.4763, 0.5811, 0.6573], ["O", 0.5065, 0.3035, 0.6658], ["Al", 0.0255, 0.9967, 0.8568], ["O", 0.0575, 0.3146, 0.822], ["O", 0.2647, 0.5906, 0.6904], ["O", 0.1453, 0.7274, 0.8736], ["O", 0.1003, 0.9528, 0.8127], ["O", 0.7448, 0.8733, 0.9318], ["Al", 0.2255, 0.5994, 0.8619], ["O", 0.7507, 0.0214, 0.8247], ["O", 0.7124, 0.3088, 0.9396], ["Al", 0.3762, 0.4196, 0.8279], ["O", 0.207, 0.8679, 0.9451], ["O", 0.9294, 0.4117, 0.896], ["O", 0.0987, 0.147, 0.6654], ["O", 0.1396, 0.0602, 0.5763], ["O", 0.5548, 0.0886, 0.8919], ["Al", 0.6309, 0.1315, 0.5168], ["O", 0.504, 0.8711, 0.9303], ["Al", 0.4999, 0.0224, 0.9339], ["Al", 0.0674, 0.3718, 0.8705], ["O", 0.1504, 0.282, 0.9043], ["Al", 0.1959, 0.7291, 0.9279], ["Al", 0.525, 0.3733, 0.754], ["O", 0.7913, 0.6189, 0.7494], ["O", 0.3666, 0.3778, 0.5684], ["O", 0.5033, 0.7587, 0.5468], ["Al", 0.8131, 0.1559, 0.8172], ["Al", 0.6175, 0.6647, 0.5365], ["Al", 0.6081, 0.1454, 0.723], ["Al", 0.0029, 0.7889, 0.6771], ["Al", 0.919, 0.5186, 0.6762], ["O", 0.5708, 0.2678, 0.5332], ["O", 0.3146, 0.6097, 0.5247], ["O", 0.4294, 0.7699, 0.8199], ["O", 0.1236, 0.0453, 0.8951], ["Al", 0.2617, 0.3983, 0.6099], ["O", 0.143, 0.6553, 0.9714], ["O", 0.8021, 0.8811, 0.6884], ["Al", 0.3593, 0.6756, 0.7865], ["O", 0.322, 0.6475, 0.9062], ["Al", 0.7792, 0.7418, 0.7159], ["Mg", 0.3112, 0.305, 0.9203], ["O", 0.3026, 0.4434, 0.9565], ["O", 0.121, 0.6177, 0.4688], ["Al", 0.8589, 0.3233, 0.9336], ["O", 0.7727, 0.911, 0.5868], ["Al", 0.6381, 0.5627, 0.9065], ["O", 0.9233, 0.8858, 0.9758], ["Al", 0.6521, 0.3716, 0.8279], ["Al", 0.2322, 0.6854, 0.5608], ["Al", 0.3901, 0.5156, 0.9232], ["O", 0.5388, 0.2297, 0.757], ["Mg", 0.4389, 0.7862, 0.8802], ["O", 0.3155, 0.1813, 0.7078], ["O", 0.0849, 0.7082, 0.6388], ["O", 0.1129, 0.994, 0.4963], ["O", 0.3963, 0.8772, 0.4784], ["Mg", 0.3734, 0.0275, 0.6873], ["O", 0.1667, 0.4361, 0.5269], ["O", 0.9493, 0.9943, 0.7591], ["Mg", 0.2447, 0.8762, 0.8195], ["O", 0.8853, 0.1165, 0.6972], ["O", 0.559, 0.7906, 0.6294], ["Mg", 0.0167, 0.9574, 0.5927], ["O", 0.0862, 0.6381, 0.5616], ["O", 0.3027, 0.0796, 0.6325], ["O", 0.1308, 0.1418, 0.9765], ["O", 0.3045, 0.7373, 0.6061], ["Al", 0.7565, 0.4778, 0.7462], ["Al", 0.1935, 0.0872, 0.5271], ["Al", 0.4365, 0.2499, 0.5561], ["O", 0.5924, 0.5718, 0.4975], ["Al", 0.8893, 0.8357, 0.9269], ["O", 0.7711, 0.5518, 0.9311], ["O", 0.964, 0.3058, 0.5437], ["Al", 0.7843, 0.0607, 0.5926], ["O", 0.8719, 0.2076, 0.7704], ["Al", 0.0598, 0.8556, 0.5102], ["Al", 0.6253, 0.7859, 0.9322], ["O", 0.945, 0.5285, 0.5081], ["O", 0.4463, 0.6499, 0.7428], ["O", 0.3806, 0.4218, 0.8815], ["O", 0.9524, 0.6975, 0.9203], ["O", 0.3743, 0.3923, 0.4831], ["O", 0.5554, 0.9899, 0.8144], ["O", 0.8994, 0.3847, 0.9814], ["Al", 0.3769, 0.3044, 0.692], ["Al", 0.7757, 0.5378, 0.5986], ["O", 0.765, 0.4237, 0.5573], ["O", 0.2701, 0.3733, 0.6624], ["O", 0.8924, 0.676, 0.682], ["O", 0.2131, 0.9818, 0.7086], ["O", 0.7421, 0.1565, 0.5523], ["O", 0.5633, 0.8563, 0.7575], ["O", 0.1934, 0.7947, 0.523], ["Al", 0.0857, 0.5611, 0.5163], ["Al", 0.8321, 0.9881, 0.7246], ["Al", 0.46, 0.8986, 0.7937], ["Al", 0.5803, 0.1748, 0.6412], ["Al", 0.0251, 0.8675, 0.7734], ["Al", 0.1763, 0.1479, 0.619], ["O", 0.8797, 0.6315, 0.8534], ["O", 0.6309, 0.6899, 0.9735], ["O", 0.2315, 0.5394, 0.604], ["O", 0.6254, 0.4444, 0.7218], ["O", 0.1735, 0.2826, 0.5929], ["Al", 0.6789, 0.9373, 0.7828], ["O", 0.9713, 0.8521, 0.5523], ["Al", 0.8764, 0.4011, 0.5207], ["O", 0.3211, 0.9044, 0.8703], ["Al", 0.3831, 0.0601, 0.5897], ["Al", 0.9717, 0.0677, 0.6583], ["O", 0.9418, 0.1983, 0.9359]]}, "structure_after_r2scan": {"lattice_angstrom": [[11.81, 0.0, 0.0], [0.0, 11.81, 0.0], [0.0, 0.0, 32.62]], "sites_fractional": [["In", 0.0138, 0.9865, 0.4394], ["In", 0.2524, 0.2757, 0.4546], ["In", 0.9717, 0.4981, 0.445], ["In", 0.261, 0.7297, 0.4675], ["In", 0.5041, 0.9985, 0.4497], ["In", 0.7489, 0.2479, 0.4395], ["In", 0.4974, 0.4905, 0.4549], ["In", 0.7842, 0.7661, 0.4596], ["P", 0.1184, 0.3783, 0.4073], ["P", 0.3675, 0.1298, 0.4118], ["P", 0.1499, 0.8559, 0.4061], ["P", 0.3761, 0.6233, 0.4117], ["P", 0.6141, 0.3763, 0.4039], ["P", 0.8839, 0.1189, 0.4035], ["P", 0.6362, 0.8688, 0.4113], ["P", 0.8606, 0.6339, 0.4042], ["In", 0.0041, 0.251, 0.3603], ["In", 0.251, 0.9997, 0.3625], ["In", 0.0044, 0.7519, 0.3625], ["In", 0.2516, 0.5043, 0.3636], ["In", 0.4927, 0.2454, 0.3617], ["In", 0.7477, 0.9949, 0.3617], ["In", 0.5011, 0.7476, 0.365], ["In", 0.7438, 0.499, 0.3608], ["P", 0.125, 0.125, 0.3168], ["P", 0.375, 0.375, 0.3168], ["P", 0.125, 0.625, 0.3168], ["P", 0.375, 0.875, 0.3168], ["P", 0.625, 0.125, 0.3168], ["P", 0.875, 0.375, 0.3168], ["P", 0.625, 0.625, 0.3168], ["P", 0.875, 0.875, 0.3168], ["In", 0.0, 0.0, 0.2715], ["In", 0.25, 0.25, 0.2715], ["In", 0.0, 0.5, 0.2715], ["In", 0.25, 0.75, 0.2715], ["In", 0.5, 0.0, 0.2715], ["In", 0.75, 0.25, 0.2715], ["In", 0.5, 0.5, 0.2715], ["In", 0.75, 0.75, 0.2715], ["P", 0.125, 0.375, 0.2263], ["P", 0.375, 0.125, 0.2263], ["P", 0.125, 0.875, 0.2263], ["P", 0.375, 0.625, 0.2263], ["P", 0.625, 0.375, 0.2263], ["P", 0.875, 0.125, 0.2263], ["P", 0.625, 0.875, 0.2263], ["P", 0.875, 0.625, 0.2263], ["In", 0.0, 0.25, 0.181], ["In", 0.25, 0.0, 0.181], ["In", 0.0, 0.75, 0.181], ["In", 0.25, 0.5, 0.181], ["In", 0.5, 0.25, 0.181], ["In", 0.75, 0.0, 0.181], ["In", 0.5, 0.75, 0.181], ["In", 0.75, 0.5, 0.181], ["P", 0.125, 0.125, 0.1358], ["P", 0.375, 0.375, 0.1358], ["P", 0.125, 0.625, 0.1358], ["P", 0.375, 0.875, 0.1358], ["P", 0.625, 0.125, 0.1358], ["P", 0.875, 0.375, 0.1358], ["P", 0.625, 0.625, 0.1358], ["P", 0.875, 0.875, 0.1358], ["In", 0.9944, 0.0025, 0.0898], ["In", 0.2504, 0.2528, 0.0913], ["In", 0.9917, 0.5064, 0.0904], ["In", 0.251, 0.7511, 0.0919], ["In", 0.4982, 0.0036, 0.0909], ["In", 0.7465, 0.2522, 0.0882], ["In", 0.502, 0.4936, 0.0884], ["In", 0.7565, 0.7448, 0.0903], ["P", 0.1102, 0.3682, 0.049], ["P", 0.3895, 0.1438, 0.0463], ["P", 0.1396, 0.8898, 0.0482], ["P", 0.3613, 0.6164, 0.0449], ["P", 0.629, 0.379, 0.0387], ["P", 0.8542, 0.1077, 0.0428], ["P", 0.6273, 0.8737, 0.0494], ["P", 0.8867, 0.6374, 0.0411], ["In", 0.9779, 0.2467, 0.0054], ["In", 0.2436, 0.0395, 0.0062], ["In", 0.0345, 0.7653, 0.9991], ["In", 0.2116, 0.5024, 0.0037], ["In", 0.5434, 0.216, 0.9933], ["In", 0.7479, 0.9617, 0.9919], ["In", 0.5025, 0.7411, 0.0111], ["In", 0.7557, 0.5178, 0.9947], ["Al", 0.9876, 0.1432, 0.7908], ["O", 0.6292, 0.7099, 0.6945], ["O", 0.5155, 0.0753, 0.6855], ["O", 0.656, 0.2879, 0.6222], ["O", 0.3191, 0.9413, 0.7798], ["O", 0.8494, 0.6698, 0.5889], ["O", 0.4575, 0.2504, 0.9373], ["O", 0.1567, 0.2147, 0.5054], ["Al", 0.9758, 0.724, 0.8609], ["Al", 0.067, 0.1516, 0.9292], ["Al", 0.4539, 0.8837, 0.5264], ["O", 0.9418, 0.8466, 0.4716], ["O", 0.2805, 0.2941, 0.812], ["O", 0.3902, 0.4099, 0.727], ["O", 0.928, 0.1001, 0.8416], ["Al", 0.225, 0.9409, 0.9174], ["O", 0.1576, 0.3968, 0.748], ["O", 0.6662, 0.1975, 0.8399], ["O", 0.3287, 0.124, 0.5438], ["O", 0.3825, 0.8391, 0.7039], ["O", 0.575, 0.6804, 0.8927], ["O", 0.6205, 0.4123, 0.8748], ["Al", 0.9835, 0.6209, 0.6069], ["Al", 0.8237, 0.2407, 0.7221], ["O", 0.6917, 0.5048, 0.6499], ["O", 0.4736, 0.1562, 0.5989], ["O", 0.7284, 0.3997, 0.7935], ["O", 0.7304, 0.7477, 0.5206], ["Al", 0.2136, 0.6378, 0.6439], ["O", 0.6413, 0.1321, 0.466], ["O", 0.1102, 0.4751, 0.867], ["Al", 0.0942, 0.3011, 0.5446], ["O", 0.0279, 0.8153, 0.7288], ["O", 0.1036, 0.1661, 0.7578], ["O", 0.396, 0.9163, 0.5761], ["Al", 0.822, 0.7939, 0.5615], ["O", 0.6885, 0.235, 0.699], ["O", 0.8419, 0.3967, 0.7124], ["O", 0.582, 0.0471, 0.9783], ["Al", 0.503, 0.7591, 0.7192], ["Al", 0.6799, 0.2908, 0.5705], ["O", 0.3294, 0.011, 0.949], ["Al", 0.1665, 0.1113, 0.7136], ["Mg", 0.8306, 0.6834, 0.7979], ["O", 0.8408, 0.3669, 0.4698], ["Al", 0.6034, 0.056, 0.8514], ["O", 0.5184, 0.4818, 0.9361], ["Al", 0.1587, 0.2938, 0.784], ["O", 0.9388, 0.8657, 0.8816], ["Al", 0.1676, 0.4528, 0.7011], ["Al", 0.5928, 0.6337, 0.6449], ["Al", 0.3954, 0.5458, 0.7034], ["Al", 0.5656, 0.338, 0.9189], ["O", 0.3057, 0.5492, 0.8192], ["O", 0.993, 0.9159, 0.6519], ["Al", 0.8806, 0.5441, 0.8983], ["O", 0.9029, 0.4986, 0.6226], ["Al", 0.2623, 0.8611, 0.7379], ["Al", 0.4337, 0.7829, 0.5985], ["O", 0.6655, 0.0576, 0.6308], ["O", 0.6365, 0.61, 0.588], ["O", 0.6918, 0.0349, 0.7476], ["O", 0.9721, 0.7563, 0.8087], ["O", 0.9063, 0.0849, 0.6108], ["O", 0.5, 0.4002, 0.8067], ["O", 0.7728, 0.8274, 0.7657], ["Al", 0.3048, 0.458, 0.528], ["O", 0.2302, 0.7465, 0.7721], ["Al", 0.6309, 0.3704, 0.6707], ["O", 0.0463, 0.4904, 0.6791], ["Mg", 0.6742, 0.8941, 0.6444], ["O", 0.5425, 0.9999, 0.5169], ["O", 0.4632, 0.5758, 0.6586], ["O", 0.4932, 0.2946, 0.6672], ["Al", 0.009, 0.9842, 0.8603], ["O", 0.0427, 0.2764, 0.8194], ["O", 0.2523, 0.5809, 0.6919], ["O", 0.1259, 0.6986, 0.872], ["O", 0.0899, 0.9406, 0.8183], ["O", 0.7321, 0.8524, 0.9332], ["Al", 0.2075, 0.5752, 0.8591], ["O", 0.7313, 0.9929, 0.8294], ["O", 0.6909, 0.2865, 0.9403], ["Al", 0.3611, 0.4036, 0.8272], ["O", 0.1613, 0.8332, 0.9466], ["O", 0.9126, 0.3922, 0.8945], ["O", 0.0847, 0.1368, 0.6664], ["O", 0.1252, 0.0552, 0.5767], ["O", 0.5356, 0.0224, 0.8949], ["Al", 0.6195, 0.126, 0.5181], ["O", 0.4914, 0.8333, 0.9481], ["Al", 0.4832, 0.9883, 0.9419], ["Al", 0.0474, 0.3446, 0.8682], ["O", 0.1316, 0.262, 0.9028], ["Al", 0.172, 0.6987, 0.9256], ["Al", 0.5126, 0.3644, 0.7541], ["O", 0.7752, 0.6088, 0.7503], ["O", 0.3532, 0.3707, 0.5705], ["O", 0.4936, 0.7523, 0.5478], ["Al", 0.791, 0.1268, 0.8187], ["Al", 0.6092, 0.6597, 0.5378], ["Al", 0.596, 0.1343, 0.7254], ["Al", 0.988, 0.7845, 0.6793], ["Al", 0.9048, 0.5103, 0.6784], ["O", 0.5584, 0.2612, 0.5352], ["O", 0.3024, 0.6045, 0.5267], ["O", 0.4115, 0.7595, 0.8222], ["O", 0.1039, 0.027, 0.9013], ["Al", 0.247, 0.3906, 0.6119], ["O", 0.128, 0.6269, 0.9705], ["O", 0.791, 0.8758, 0.6905], ["Al", 0.3454, 0.6638, 0.787], ["O", 0.3029, 0.6243, 0.9054], ["Al", 0.7678, 0.7345, 0.7168], ["Mg", 0.2925, 0.2891, 0.9189], ["O", 0.29, 0.423, 0.9569], ["O", 0.1117, 0.6137, 0.4705], ["Al", 0.8385, 0.3128, 0.935], ["O", 0.7619, 0.9049, 0.5883], ["Al", 0.6224, 0.543, 0.9032], ["O", 0.9129, 0.8784, 0.9752], ["Al", 0.6333, 0.3455, 0.8268], ["Al", 0.2209, 0.6833, 0.562], ["Al", 0.3741, 0.4962, 0.9229], ["O", 0.5284, 0.2218, 0.7587], ["Mg", 0.4197, 0.7615, 0.883], ["O", 0.3002, 0.1715, 0.7094], ["O", 0.0737, 0.7004, 0.642], ["O", 0.1054, 0.9896, 0.4966], ["O", 0.3883, 0.8699, 0.479], ["Mg", 0.3605, 0.0178, 0.6884], ["O", 0.1555, 0.4309, 0.5281], ["O", 0.9323, 0.9988, 0.7678], ["Mg", 0.2325, 0.862, 0.8238], ["O", 0.8735, 0.1068, 0.701], ["O", 0.5482, 0.7838, 0.6305], ["Mg", 0.002, 0.9532, 0.5938], ["O", 0.0755, 0.6348, 0.5635], ["O", 0.288, 0.0717, 0.6332], ["O", 0.1238, 0.1454, 0.9792], ["O", 0.2939, 0.7302, 0.6076], ["Al", 0.7411, 0.4674, 0.7475], ["Al", 0.183, 0.0826, 0.5282], ["Al", 0.4246, 0.2435, 0.5583], ["O", 0.5859, 0.5667, 0.4986], ["Al", 0.877, 0.8188, 0.9278], ["O", 0.7547, 0.5348, 0.9275], ["O", 0.9528, 0.2999, 0.5441], ["Al", 0.7701, 0.0543, 0.5943], ["O", 0.8492, 0.2014, 0.7752], ["Al", 0.05, 0.8528, 0.5112], ["Al", 0.62, 0.7588, 0.9361], ["O", 0.9352, 0.524, 0.5098], ["O", 0.4348, 0.6378, 0.7442], ["O", 0.3643, 0.4051, 0.8809], ["O", 0.938, 0.6791, 0.92], ["O", 0.3648, 0.389, 0.485], ["O", 0.5356, 0.9889, 0.8115], ["O", 0.8771, 0.3836, 0.981], ["Al", 0.3627, 0.2935, 0.6929], ["Al", 0.7652, 0.5316, 0.6004], ["O", 0.7543, 0.417, 0.5591], ["O", 0.255, 0.3634, 0.6643], ["O", 0.8801, 0.6685, 0.6837], ["O", 0.2022, 0.97, 0.7099], ["O", 0.7303, 0.1501, 0.5538], ["O", 0.5512, 0.8379, 0.7611], ["O", 0.1832, 0.7913, 0.5242], ["Al", 0.0759, 0.5572, 0.5181], ["Al", 0.8242, 0.977, 0.7296], ["Al", 0.4454, 0.8874, 0.7952], ["Al", 0.5675, 0.1665, 0.6434], ["Al", 0.0075, 0.8701, 0.7775], ["Al", 0.1616, 0.1405, 0.6201], ["O", 0.8649, 0.6167, 0.8522], ["O", 0.6335, 0.665, 0.9783], ["O", 0.217, 0.5312, 0.6066], ["O", 0.6111, 0.4367, 0.7221], ["O", 0.1595, 0.2757, 0.5942], ["Al", 0.6629, 0.9242, 0.784], ["O", 0.9593, 0.8489, 0.5526], ["Al", 0.8654, 0.3969, 0.522], ["O", 0.2971, 0.874, 0.8789], ["Al", 0.3703, 0.0526, 0.5909], ["Al", 0.9555, 0.0598, 0.6606], ["O", 0.9265, 0.1905, 0.9404]]}, "definitions": "The barrier for holes is the channel's valence edge less the insulator's, and that for electrons is the insulator's conduction edge less the channel's. By our own rule, the glass's valence edge passes over one filled level for every 20 anions, which in oxides usually puts it 0.2 to 0.7 eV under the highest, and with nitrogen can put it further. Its conduction edge passes over up to as many empty levels that are spread over fewer than ten atoms.", "run_times": ["r²SCAN and HSE06 on the channel's crystal in our DFT code (8 atoms): 28 s on 16 vCPUs (AMD EPYC).", "melt, quench and vibrations of the glass with PET-MAD, 6 runs (125 atoms): 3,907 to 4,171 s each on 4 vCPUs (AMD EPYC).", "r²SCAN relaxation of the glass in our DFT code, 6 runs (125 atoms): 93 to 195 s each on 16 vCPUs (AMD EPYC).", "levels of the glass in our DFT code, once with HSE06 and twice with dielectric-dependent PBE0, 6 runs (125 atoms): 194 to 330 s each on 16 vCPUs (AMD EPYC).", "melt and quench of the insulator on the channel with PET-MAD, 10 runs (274 atoms): 1,284 to 1,619 s each on 16 vCPUs (AMD EPYC).", "r²SCAN relaxation of the stack in our DFT code, 10 runs (274 atoms): 150 to 341 s each on 16 vCPUs (AMD EPYC, Intel Xeon)."]}